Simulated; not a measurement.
{"formula": "LaPt2Ag2", "space_group": "I4/mmm", "property": "plasma frequency and Fermi velocity", "method": {"name": "r²SCAN", "program": "The DFT code and BoltzTraP2 26.3.1", "known_error": "In our tests on 28 metals, its plasma frequencies missed the measured ones by 13% in the median and were mostly too high, most of all in the magnets Fe and FeSn, at 1.7 and 2.6 times the measured."}, "notes": ["BoltzTraP2 interpolated the bands from 180 irreducible k-points. The sums over the Fermi surface are at 300 K, without spin–orbit coupling. The plasma frequency is Drude's, unscreened. All electrons are taken to have one mean free path λ, which isn't calculated. Correlations that make electrons heavier are left out."], "values": {"plasma_frequency_eV": 4.25, "rms_fermi_velocity_1e5_m_per_s": 5.62, "resistivity_times_mean_free_path_1e-16_ohm_m2": 18.0, "lowest_plasma_frequency_eV": 4.01, "highest_plasma_frequency_eV": 4.69, "resistivity_times_mean_free_path_along_best_axis_1e-16_ohm_m2": 12.7, "resistivity_times_mean_free_path_along_worst_axis_1e-16_ohm_m2": 22.7}, "structure": {"cell": {"a": 4.005, "c": 13}, "sites": [["La", "2a", 0, 0, 0], ["Pt", "4e", 0, 0, 0.3994], ["Ag", "4d", 0, 0.5, 0.25]], "relaxed_in": "r²SCAN", "starting_structure": "a calculated one from the Alexandria database"}, "ground_state": {"method": "r²SCAN", "program": "dft", "energy_above_hull_meV_per_atom": 84, "magnetic_order": "none"}, "notes_on_the_results": {"notes": ["The plasma frequency is 4.01 eV in the ab plane and 4.69 along c, with a root mean square of 4.25. On their own k-mesh, these sums have 0.46 states per eV and atom at the Fermi level.", "The resistivity times λ is 22.7 × 10⁻¹⁶ Ω m² in the ab plane and 12.7 along c, with a harmonic mean of 18.0."]}, "run_times": {"this_property": ["r²SCAN single point with band energies, 3 runs (5 atoms, 400 k-points): from 15 s (bands at 87 k-points) to 67 s (bands at 320 k-points) on 4 vCPUs (Intel Xeon), summing to 1.7 min.", "BoltzTraP2, band interpolation and Boltzmann transport, 2 runs (5 atoms, 4 bands): 15 s (87 irreducible k-points) and 15 s (180 irreducible k-points) on 4 vCPUs (AMD EPYC).", "Together these used 8.9 vCPU-minutes."]}}